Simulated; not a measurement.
{"formula": "Ag2SO4", "space_group": "Fddd", "property": "point defect", "of": {"defect": "Na on Ag's site"}, "method": {"name": "HSE06 supercell at one k-point, with the atoms held where r²SCAN left them after a search in PBEsol, and corrected for its size", "program": "VASP 6.6.1, with our DFT code for the band gap and the permittivities, and pydefect 0.10.1 for the correction", "known_error": "This sort of defect wasn't checked systematically, but donors' levels deeper than 0.1 eV were 0.3 eV from measured ones on average, and anion vacancies' 0.5 eV."}, "notes": ["Charges from +2 to −2 were calculated, in a supercell of 56 atoms whose images lie 10.0 Å apart. There, at one mean-value k-point, away from Γ, VASP relaxed 15 defect structures with PBEsol, and then, with r²SCAN, the best at each charge that the defect held. A relaxation stops, often at its first step in the second functional, once it is predicted to gain under 4 meV more in the first or 8 meV in the second, and that gain is counted. One that runs out of steps may have up to 50 meV left. The size correction (after Kumagai and Oba) uses a static permittivity of 6.1 to 15.6 by axis.", "An electron that might trap itself beside it wasn't sought.", "The remaining notes are on the crystal's structure and ground state.", "r²SCAN puts Cu's and Ag's filled d levels too high, so such a compound's gap is typically 0.8 to 1.5 eV too narrow, and can close."], "caution": "Some of these results are doubtful; see the notes after them.", "structure": {"origin_choice": 2, "cell": {"a": 5.573, "b": 10.963, "c": 12.541}, "sites": [["Ag", "16f", 0.125, 0.4263, 0.125], ["S", "8a", 0.125, 0.125, 0.125], ["O", "32h", 0.0267, 0.2955, 0.4436]], "relaxed_in": "r²SCAN", "starting_structure": "a measured one from the Crystallography Open Database"}, "values": {"stable_charges": null, "transition_levels": null}, "ground_state": {"method": "r²SCAN", "program": "our DFT code", "energy_above_hull_meV_per_atom": 0, "magnetic_order": "none"}, "notes_on_the_results": {"notes": ["VASP then ran HSE06 on two of the defect's structures and on the perfect cell, with the atoms held. Those are the states that were stable in r²SCAN or might become so, and the hybrid hasn't tested any other charge. The valence-band top is the perfect cell's highest level, moved by r²SCAN's step from its k-point to the true top, and the gap of 3.0 eV is HSE06's by our DFT code.", "Its levels in HSE06 aren't settled, since the study in r²SCAN, with self-interaction taken out, traps a hole on it, and the hybrid binds it less than that study does, and by under 0.6 eV if at all, on a structure from that study.", "Counting from the valence-band top, the study from r²SCAN's energies, in the same gap, has (+1/0) at 0.66 eV. That study's energy at a charge of +1 isn't plain r²SCAN's, whose self-interaction tends to spread a carrier. The trapped hole's energy is taken from its orbital, as calculated in the same structure without that carrier. Not all of that study's levels are settled.", "These further numbers aren't settled. By HSE06's own states, at +1 and 0, (+1/0) lies 0.12 eV inside the valence band, and the charge is 0 throughout the gap. The energy of so spread a hole depends on the cell. At its one k-point, the perfect crystal's highest filled level lies 0.14 eV below the valence-band top, and the hole gains up to 0.17 eV by exchange with itself.", "The remaining notes are on the crystal's structure and ground state.", "Its cell's b ends 7% longer than in the measured structure from which it began, which is beyond the usual error."]}, "run_times": {"this_property": ["Our DFT code, r²SCAN single point (14 atoms, 4×4×4 k-mesh): 10 s on 4 vCPUs (AMD EPYC).", "Our DFT code, HSE06 single point with band energies (14 atoms, 4×4×4 k-mesh, bands at 1 k-point): 40 s on 16 vCPUs (AMD EPYC).", "Our DFT code, r²SCAN single point with band energies (14 atoms, 162 k-points, bands at 4 k-points): 15 s on 4 vCPUs (AMD EPYC).", "Our DFT code, r²SCAN DFPT Γ-point phonons, permittivity and Born charges with their ground state (14 atoms, 96 k-points, further k-points of its own for the field's response): 38 s on 16 vCPUs (AMD EPYC).", "pydefect, finite-size charge corrections, 19 runs: 2 to 3 s each on 4 vCPUs (Intel Xeon), summing to 44 s.", "Its runs, timed or not, include those on the perfect crystal, and the semilocal search for the defect's structures."]}}